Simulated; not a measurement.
{"step": "MoCp(CO)2(NO)* + O* → Mo(CO)2(NO)* + cyclo[CH(O)CHCHCHCH]*", "abbreviations": {"Cp": "cyclopentadienyl, C5H5"}, "face": "Mo(110)", "about": "Part of a network of reactions for the thermal atomic layer deposition of Mo on itself. The slab was cut from the crystal at rev-vdW-DF2's lattice (a = 3.149 Å), and is 6.7 Å thick, with its lowest 50% of atoms held. In rev-vdW-DF2's tests of this slab with Cl, CO and an adatom, a finer k-mesh than the energies' moved an energy of adsorption by up to 0.03 eV (1.5%), a wider cell (where the site was the same) by 0.02 eV (0.8%), and more held layers by 0.02 eV (0.9%), where the percentages are of those energies' mean size. ", "method": "Plane-wave PAW DFT in our DFT code. rev-vdW-DF2 made the structures and vibrations, from starts that learned potentials proposed, and r²SCAN+rVV10, optB88-vdW and RPBE are single points on those structures. optB88-vdW is close kin to rev-vdW-DF2, so their agreement shows little, and RPBE has no dispersion, so it binds large fragments too weakly. A star marks what is adsorbed. Each fragment is alone in its cell on a clean face, where a film that grows is crowded and rough. Energies are electronic, with no zero-point energy unless they say so. The slab is Mo100, with its lowest 50 atoms held, in a cell of 1.75 nm² by 25 Å, with a dipole correction. Its k-mesh is 2×2 shifted for structures and 3×3 for energies, which are extrapolated from a Gaussian smearing of 0.2 eV. Each energy had a search for lower electronic states. rev-vdW-DF2's also tested for a magnet, and the other methods have spin only where it found one. Wavenumbers are with the slab held still, so by the reduced mass the stretch of a bond to one of its atoms is too low, by up to about half where that atom is much the lighter. Reactants and products are each at their lowest found, and apart, from runs that aren't among those timed here. For a metal complex that any cycle doses, a whole silane, H2, O2, O3 and N2O, that is only among the forms in which it lands from the gas. Atoms count as bonded within 1.22 times the sum of their covalent radii plus 0.1 Å, and hollows of different stacking aren't told apart.", "search": "The learned potential PET-MAD began 64 scans, and refined the lowest. Another learned potential climbed from 32 copies of the lowest tops. DFT tried 1 of the lowest paths, and a lower one may exist. Moves between sites and conformers are taken to be faster than the step. One calculator jumped between all these structures, which is the likely cause of any warning on its trajectory's energy.", "known_errors": ["Against 15 barriers of small molecules on Ru, Rh, Ir and NiAl, derived from measurements (three are those of functionals that match molecular beams, one of them RPBE), the mean absolute error was 0.41 eV (46% of the mean size) in rev-vdW-DF2, 0.50 (55%) in r²SCAN+rVV10, 0.35 (39%) in optB88-vdW and 0.16 (18%) in RPBE. On average rev-vdW-DF2 put the 7 from the gas 0.56 eV (77%) too low, the 5 splittings on the surface 0.29 eV (31%) too low and the 3 recombinations 0.28 eV (22%) too high. In rev-vdW-DF2, 29 differences between them of over 0.2 eV (0.87 on average) were 58% off, and 86% had the right sign. So rev-vdW-DF2 missed our pass mark (0.2 eV and 25%, with differences under 50% off and 85% right in sign). RPBE met it. Trends between faces are barely tested. No measured case had a halogen, a precursor or a large ligand, or was on Mo or a silicide.", "In all 26 whole reactions that were checked against tabulated enthalpies (of metal halides, carbonyls and RuO₄), all four methods put the way from the gaseous precursor to the film too far uphill, by a mean 1.6 to 1.9 eV a molecule (47% to 57% of the mean size). Their spread doesn't show this error, and how it's shared among the steps is unknown.", "A random 162 steps were searched again on PET-MAD alone, about three times as hard and from another seed. In rev-vdW-DF2 its top was over 0.1 eV lower (about 14% of a typical barrier) in 24, and that much higher in 11. Only 10 of the lower ones were converged saddles that lead to the products, and those were at most 0.5 eV lower.", "As a test of the program alone, VASP made r²SCAN+rVV10 single points on the same structures for 1099 steps of smaller fragments without spin. Its barriers differed from our DFT code's by a mean 0.004 eV (0.6% of their mean size), and by at most 0.03."], "outcome": "On the lowest proposed path DFT couldn't converge this step's saddle, so the barrier is only an estimate, which may be too high or too low. The top is no stationary point: DFT relaxed it with its reacting coordinates held where PET-MAD's path was highest, and with springs on any other bond within the adsorbate that was about to part. Its distances from the slab were held too, as a first relaxation slid away from that point or was otherwise unsound. ", "reaction_energy_eV": {"rev-vdW-DF2": 1.84, "r²SCAN+rVV10": 1.86, "optB88-vdW": 1.96, "RPBE": 2.14, "range": "0.30 eV, 15% of their mean size (0.12 eV without RPBE)", "signs": "agree"}, "in_rev-vdW-DF2": {"apart": {"MoCp(CO)2(NO)*": "Mo to 3 Mo; C to 3 Mo (×2); O to 2 Mo (×2); O to 1 Mo; N to 3 Mo", "O*": "O to 3 Mo", "Mo(CO)2(NO)*": "Mo to 4 Mo; C to 3 Mo (×2); O to 1 Mo; N to 3 Mo; O to 2 Mo", "cyclo[CH(O)CHCHCHCH]*": "O to 2 Mo; C to 1 Mo (×2); C to 3 Mo; C to 2 Mo"}, "at_the_top": {"bonds_to_the_slab_Å": {"Mo1–Mo(s)": [2.62, 2.8, 3.03, 3.1], "C2–Mo(s)": [2.34, 2.57], "C6–Mo(s)": [2.39, 2.47], "C8–Mo(s)": [2.37], "C10–Mo(s)": [2.17], "C14–Mo(s)": [2.06, 2.21, 2.28], "O15–Mo(s)": [2.11], "O18–Mo(s)": [2.15, 2.19, 2.19]}, "own_bonds_Å": {"C2–C4": 1.51, "C4–C6": 1.52, "Mo1–C8": 2.31, "C6–C8": 1.51, "Mo1–H9": 1.91, "C8–H9": 1.17, "C2–C10": 1.49, "C8–C10": 1.51, "Mo1–C12": 2.01, "C12–O13": 1.18, "Mo1–C14": 2.29, "C14–O15": 1.31, "Mo1–N16": 1.87, "N16–O17": 1.18, "C4–O18": 1.53}, "bader_charge_e": -2.96, "bader_charges_e": {"Mo1": 1.01, "C2": -0.3, "C4": 0.36, "C6": -0.35, "C8": -0.34, "C10": -0.24, "C12": 0.54, "O13": -1.15, "C14": -0.14, "O15": -1.06, "N16": -0.05, "O17": -0.39, "O18": -1.09}, "work_function_eV": {"clean": 4.84, "with_it": 4.79}, "d_band_centre_of_the_bonded_atoms_when_clean_eV": -0.2, "largest_move_of_a_slab_atom_Å": 0.15, "wavenumbers_cm-1": "78i 35 45 56 87 112 123 146 164 197 224 270 280 315 322 324 341 357 369 375 401 412 433 465 500 511 514 538 625 677 690 744 768 826 841 893 903 941 989 1081 1132 1161 1180 1209 1241 1251 1335 1700 1748 2161 2925 2934 2988 3005", "structure_Å": "Mo1 0.00 0.00 2.15; C2 -4.48 -1.59 2.10; H3 -5.17 -2.30 2.55; C4 -4.63 -0.11 2.40; H5 -5.01 0.19 3.39; C6 -3.28 0.41 1.95; H7 -3.00 1.38 2.39; C8 -2.22 -0.66 2.11; H9 -1.58 -0.53 3.08; C10 -3.02 -1.93 2.13; H11 -2.64 -2.85 2.59; C12 -0.37 1.95 2.45; O13 -0.60 3.06 2.79; C14 0.76 -2.05 1.48; O15 0.46 -3.15 2.13; N16 0.79 -0.38 3.80; O17 1.28 -0.66 4.83; O18 -5.65 0.46 1.41; Mo(s) -0.70 -1.20 -0.07; Mo(s) -1.55 1.46 0.00; Mo(s) 2.06 -1.17 0.15; Mo(s) 1.19 1.42 0.06; Mo(s) -6.05 -1.20 0.11; Mo(s) -3.33 -1.22 0.10; Mo(s) -4.26 1.45 0.04; Mo(s) 0.29 -3.73 0.11; Mo(s) -7.06 1.45 0.06"}}, "notes": ["Whatever has over nine atoms other than H is in a wider cell than the rest. Each energy is taken against its own cell's clean slab."], "run_times": ["a search for a fragment's poses with the learned potential PET-MAD (117 atoms): 1,291 s on 16 vCPUs (AMD EPYC).", "a search for a step's saddles with the learned potential PET-MAD (118 atoms): 4,285 s on 16 vCPUs (AMD EPYC).", "rev-vdW-DF2 search for a saddle and its ends in our DFT code, with the learned potential PET-MAD choosing the steps (118 atoms): 22,692 s on 16 vCPUs (AMD EPYC).", "rev-vdW-DF2 relaxation of a slab in our DFT code (100 atoms): 112 s on 16 vCPUs (AMD EPYC).", "rev-vdW-DF2 single point on a slab in our DFT code, with a search for lower electronic states, 2 runs (100 atoms): 64 to 610 s each on 16 vCPUs (AMD EPYC).", "r²SCAN+rVV10 single point on a slab in our DFT code, with a search for lower electronic states, 2 runs (100 to 118 atoms): 253 to 506 s each on 16 vCPUs (AMD EPYC).", "optB88-vdW single point on a slab in our DFT code, with a search for lower electronic states, 2 runs (100 to 118 atoms): 78 to 193 s each on 16 vCPUs (AMD EPYC).", "RPBE single point on a slab in our DFT code, with a search for lower electronic states, 2 runs (100 to 118 atoms): 63 to 120 s each on 16 vCPUs (AMD EPYC).", "searches for saddles and their ends with a learned potential, and not DFT (118 atoms): 33 s on one shared H100.", "rev-vdW-DF2 relaxation of a held top in our DFT code, with the learned potential PET-MAD choosing the steps (118 atoms): 759 s on 16 vCPUs (AMD EPYC).", "a run of our DFT code that needed more memory (118 atoms): 1,140 s on 16 vCPUs (AMD EPYC).", "rev-vdW-DF2 single point on a slab in our DFT code, with a search for lower electronic states (118 atoms): 261 s on 32 vCPUs (AMD EPYC).", "rev-vdW-DF2 force constants of an adsorbate by finite differences in our DFT code, 3 runs (118 atoms): 1,261 to 2,488 s each on 16 vCPUs (AMD EPYC)."]}